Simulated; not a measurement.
{"formula": "MoPt", "space_group": "Amm2", "property": "plasma frequency and Fermi velocity", "method": {"name": "r²SCAN", "program": "The DFT code and BoltzTraP2 26.3.1", "known_error": "In our tests on 28 metals, its plasma frequencies missed the measured ones by 13% in the median and were mostly too high, most of all in the magnets Fe and FeSn, at 1.7 and 2.6 times the measured."}, "notes": ["BoltzTraP2 interpolated the bands from 959 irreducible k-points. The sums over the Fermi surface are at 300 K, without spin–orbit coupling. The plasma frequency is Drude's, unscreened. All electrons are taken to have one mean free path λ, which isn't calculated. Correlations that make electrons heavier are left out."], "caution": "The crystal's structure or ground state is in some doubt; see the notes after the results.", "structure": {"cell": {"a": 4.466, "b": 8.47, "c": 4.828}, "sites": [["Mo", "2a", 0, 0, 0], ["Mo", "4e", 0.5, 0.1681, 0.1487], ["Pt", "2b", 0.5, 0, 0.6433], ["Pt", "4d", 0, 0.1681, 0.4866]], "relaxed_in": "r²SCAN", "starting_structure": "a calculated one from the Alexandria database"}, "values": {"plasma_frequency_eV": 3.58, "rms_fermi_velocity_1e5_m_per_s": 3.17, "resistivity_times_mean_free_path_1e-16_ohm_m2": 13.6, "lowest_plasma_frequency_eV": 3.42, "highest_plasma_frequency_eV": 3.73, "resistivity_times_mean_free_path_along_best_axis_1e-16_ohm_m2": 12.2, "resistivity_times_mean_free_path_along_worst_axis_1e-16_ohm_m2": 16.0}, "ground_state": {"method": "r²SCAN", "program": "dft", "energy_above_hull_meV_per_atom": 77, "magnetic_order": "none"}, "notes_on_the_results": {"notes": ["The plasma frequency is 3.73 eV along c, 3.57 along a and 3.42 along b, with a root mean square of 3.58. On their own k-mesh, these sums have 0.74 states per eV and atom at the Fermi level.", "The resistivity times λ is 12.2 × 10⁻¹⁶ Ω m² along c, 13.2 along a and 16.0 along b, with a harmonic mean of 13.6.", "The remaining notes are on the crystal's structure and ground state.", "The crystal lies 77 meV per atom above another structure of this formula, one from the Materials Project in space group Pmma."]}, "run_times": {"this_property": ["r²SCAN single point with band energies, 3 runs (6 atoms, 504 k-points): from 27 s (bands at 155 k-points) to 55 s (bands at 320 k-points) on 4 vCPUs (Intel Xeon), summing to 2.0 min.", "r²SCAN single point with band energies, 2 runs (6 atoms, 504 k-points): 14 s (bands at 348 k-points) and 22 s (bands at 959 k-points) on 16 vCPUs (Intel Xeon).", "BoltzTraP2, band interpolation and Boltzmann transport, 3 runs (6 atoms, 5 bands): from 4 s (155 irreducible k-points) to 7 s (959 irreducible k-points) on 4 vCPUs (AMD EPYC), summing to 17 s.", "Together these used 19 vCPU-minutes."]}}